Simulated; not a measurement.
{"formula": "Ba5Bi2O2", "space_group": "C2/m", "property": "band gap under pressure", "method": {"name": "r²SCAN+rVV10, from cells of slightly less and more volume with the shape and atoms relaxed, at 0 K", "program": "dft", "known_error": "In our tests of r²SCAN on nine mostly stiff crystals without moments, the gap's dE/d ln V was on average 1.0 eV from the measured one and its dE/dP 7 meV per GPa, though a soft crystal's error per GPa can be many times that."}, "notes": ["The slopes leave out spin–orbit coupling, which can change them.", "The remaining notes are on the crystal's structure and ground state.", "Without spin–orbit coupling, the gap in r²SCAN+rVV10 of a compound of Pb, Bi or Po can be far wider than the real one, as it is in PbTe and Bi₂Te₃.", "With spin–orbit coupling a gap in r²SCAN+rVV10 is usually too narrow, so it needn't be nearer the real one than the gap without."], "caution": "Some of these results are doubtful; see the notes after them.", "structure": {"cell": {"a": 14.108, "b": 5.568, "c": 8.103, "beta": 104.75}, "sites": [["Ba", "2a", 0, 0, 0], ["Ba", "4i", 0.1435, 0, 0.576], ["Ba", "4i", 0.3258, 0, 0.104], ["Bi", "4i", 0.4014, 0, 0.7024], ["O", "4i", 0.1611, 0, 0.8906]], "relaxed_in": "r²SCAN+rVV10", "starting_structure": "a calculated one from the Alexandria database"}, "values": {"gap_slope_with_pressure_meV_per_GPa": -3.3, "gap_slope_with_log_volume_eV": 0.1, "least_direct_gap_slope_with_log_volume_eV": -0.63, "hydrostatic_bulk_modulus_GPa": 29.5}, "ground_state": {"method": "r²SCAN+rVV10", "program": "dft", "energy_above_hull_meV_per_atom": 89, "band_gap_eV": 1.21, "band_gap_with_spin_orbit_eV": 0.92, "magnetic_order": "none"}, "notes_on_the_results": {"notes": ["With 2% less and more volume (steps of 0.02 in ln V), and the shape and atoms relaxed, the pressure changes by +0.61 and −0.57 GPa, which is a bulk modulus of 29.5 GPa. Each 1% of volume changes a by 0.42%, b by 0.28% and c by 0.35%, and the angles too.", "The r²SCAN+rVV10 gap changes by −1 meV when squeezed and by +3 meV when stretched, so dE/d ln V is 0.10 eV and dE/dP is −3.3 meV per GPa. The two sides differ, so that slope is rough.", "The least direct gap changes by +14 meV when squeezed and by −11 meV when stretched, so its dE/d ln V is −0.63 eV and its dE/dP is 21.2 meV per GPa.", "A slope of under 1 eV in the volume is within the method's error, so even its sign is unsure.", "The remaining notes are on the crystal's structure and ground state.", "Another structure of this formula, one from Alexandria in space group P4/mmm, lies 47 meV per atom below the crystal."]}, "run_times": {"this_property": ["r²SCAN+rVV10 relaxation in a fixed cell, 7 runs (9 atoms, 162 k-points): from 15 s (3 steps) to 28 s (5 steps) on 16 vCPUs (AMD EPYC), summing to 2.5 min.", "r²SCAN+rVV10 single point with band energies, 3 runs (9 atoms, 36 k-points, bands at 53 k-points): 9 to 10 s each on 16 vCPUs (AMD EPYC), summing to 28 s.", "Together these used 47 vCPU-minutes."]}}